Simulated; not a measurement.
{"formula": "ScRhAu2", "space_group": "I4/mmm", "property": "optical response and colour of a metal", "method": {"name": "r²SCAN", "program": "dft", "known_error": "In our tests on 21 metals, its reflectance near 633 nm missed the measured one by 4 percentage points in the median, but by 19 to 28 in copper, TiN and AuAl₂, and in an earlier test by 38 in VN."}, "notes": ["The spectrum is that of independent particles, without local fields or spin–orbit coupling. The free electrons' damping isn't calculated, but taken as 0.1 eV. The transitions between bands are smeared by 0.1 eV, and their lifetimes, which would smooth peaks and dips, are left out.", "A reflectance is a flat surface's at normal incidence, and the colour is that of its mirror reflection in daylight. They and ε are means over polarisations. The film is free-standing and has that mean ε, and the sunlight is AM1.5G. The sphere is far smaller than the wavelength, and a value for a range is a mean over photon energy. The dip is the lowest clear local minimum from 390 to 750 nm, and its place is only rough.", "r²SCAN puts the filled d bands of Au too high, so any transitions from them begin too low, in a true metal by some tenths of an eV.", "The lowest plasmon is taken as the first energy at which ε₁ rises through zero with an ε₂ under 2, or under 5 if that zero is sharp. The strongest peak of energy loss can lie far higher."], "structure": {"cell": {"a": 3.918, "c": 8.668}, "sites": [["Sc", "2a", 0, 0, 0], ["Rh", "2b", 0, 0, 0.5], ["Au", "4d", 0, 0.5, 0.25]], "relaxed_in": "r²SCAN", "starting_structure": "a calculated one from the Alexandria database"}, "values": {"unscreened_plasma_energy_of_free_electrons_eV": 3.56, "least_unscreened_plasma_energy_over_polarisations_eV": 2.95, "polarisation_of_plasmon_and_onset": "along c", "lowest_plasmon_eV": 6.55, "interband_onset_eV": null, "reflectance_percent": {"450 nm": 50, "550 nm": 53, "633 nm": 50, "650 nm": 50}, "permittivity_at_633_nm": {"ε1": 8.6, "ε2": 24}, "dip_in_reflectance": {"wavelength_nm": 690, "reflectance_percent": 49}, "interband_ε2": {"0.5 eV": 38, "0.75 eV": 27, "1 eV": 25, "1.25 eV": 24, "1.5 eV": 28, "2 eV": 25, "3 eV": 25, "5 eV": 7.6}, "colour_CIELAB": {"L*": 78, "a*": -2, "b*": 1, "C*": 2}, "sunlight_absorbed_by_an_opaque_piece_percent": 45, "daylight_through_a_10_nm_film_percent": 19, "width_of_hyperbolic_range_eV": 0.0, "absorption_of_a_small_sphere_in_water_um2_per_um3": {"400 to 700 nm": 9.9, "700 to 1350 nm": 5.2}, "mean_interband_ε2_from_800_to_2500_nm": 27}, "ground_state": {"method": "r²SCAN", "program": "dft", "energy_above_hull_meV_per_atom": 50, "magnetic_order": "none"}, "notes_on_the_results": {"notes": ["The free electrons' plasma energy is 3.56 eV (3.0 across c and 4.5 along c). The plasmon is given for light polarised along c, where the crystal conducts best. That polarisation's ε₁ first rises through zero at 1.60 eV, but with an ε₂ of 11 that is too damped to count as a plasmon. The lowest zero that is sharp, or has little loss, is the plasmon at 6.55 eV. By axis, the lowest plasmons are: none under 8 eV (a zero at 0.42 eV is too damped) across c and 6.55 eV (a zero at 1.60 eV is too damped) along c.", "Up to 8 eV, the mean ε₂ of the transitions between bands has a local peak of 26 at 3.0 eV. For light polarised along c, the ε₂ of the transitions between bands is already over 1 at 0.3 eV, the lowest energy that is looked at, so no onset is given. A clear window, in which it stays under 1 just above the plasmon, is looked for only where the plasmon lies under 5 eV.", "At 633 nm, by axis, ε is 9.2 + 32i across c and 7.3 + 9.2i along c. Depending on the polarisation, it reflects 58% across c and 35% along c, a contrast of 23 points.", "The absorption of a small sphere of it in water has no strong, clear peak between 0.5 and 5 eV, but rises to 70 μm² per μm³ by 5 eV. The sphere's plasmon needs ε₁ near −3.5 and a small ε₂.", "From 0.43 eV to 1.59 eV, ε₁ is negative for one polarisation and positive for another, and that is the widest of several such stretches. But to count as hyperbolic it has to be larger in size than ε₂ in both, and no such range is 0.05 eV wide. Within that stretch it comes nearest at 0.84 eV, where ε is 22 + 26i across c and −27 + 32i along c.", "The remaining notes are on the crystal's structure and ground state.", "The crystal lies 50 meV per atom above another structure of this formula, one from OQMD in space group P4/mmm."]}, "run_times": {"this_property": ["r²SCAN single point with independent-particle optics (4 atoms, 864 k-points, 65 bands, k·p interpolation between the k-points): 70 s on 4 vCPUs (Intel Xeon)."]}}